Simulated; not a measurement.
{"formula": "SrRu2O6", "space_group": "P-31m", "property": "band gap", "method": {"name": "HSE06, without phonons or spin–orbit coupling", "program": "dft", "known_error": "In our one test on a magnet of a 4d or 5d metal HSE06's gap was about 2 eV wider than the measured one, and in 44 magnetic insulators of 3d metals it missed by 0.7 eV on average."}, "notes": ["Whether the gap is direct is judged in the zone of the magnetic cell, which is twice as large as the crystal's primitive cell and folds its bands.", "The remaining notes are on the crystal's structure and ground state.", "r²SCAN can choose the wrong magnetic order, or give one to a crystal that really has none."], "caution": "The crystal's structure or ground state is in some doubt; see the notes after the results.", "values": {"band_gap_eV": 2.35, "gap_type": "indirect", "least_direct_gap_eV": 2.48}, "measured": ["The measured band gap is about 0.4 eV, the onset of a broad continuum, at 10 K, by resonant inelastic x-ray scattering, on a single crystal, taken here to be of the form with space group P-31m (Suzuki et al., arXiv:1904.01930, 2019).", "A measured gap includes the effects of vibrations and of spin–orbit coupling, which usually narrow it, and an optical one is lower again by the exciton's binding. Where the gap is indirect, a value that isn't said to be direct or indirect may be the lowest direct gap.", "Measured: band gap 0.4 eV (single crystal, 10 K, Ru L3 RIXS)."], "structure": {"cell": {"a": 5.216, "c": 5.254}, "sites": [["Sr", "1a", 0, 0, 0], ["Ru", "2d", "1/3", "2/3", 0.5], ["O", "6k", 0.379, 0, 0.2998]], "relaxed_in": "r²SCAN", "starting_structure": "a calculated one from the Materials Project"}, "ground_state": {"method": "r²SCAN", "program": "dft", "energy_above_hull_meV_per_atom": 0, "band_gap_eV": 1.07, "magnetic_order": "antiferromagnetic"}, "notes_on_the_results": {"notes": ["The remaining notes are on the crystal's structure and ground state.", "The ground state leaves out spin–orbit coupling, which is strong on Ru, and can change or remove the moments, and with them the order and any gap."]}, "run_times": {"this_property": ["HSE06 single point with band energies (18 atoms, 32 k-points, bands at 1 k-point, spin-polarised): 1.7 min on 16 vCPUs (AMD EPYC)."]}}